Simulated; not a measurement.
{"formula": "Cu2Al2Te3S", "space_group": "C2", "property": "point defect", "of": {"defect": "F on Te's site", "site": ["Te", "2a", 0, 0.7277, 0]}, "method": {"name": "HSE06 supercell at one k-point, with the atoms held where r²SCAN+rVV10 left them after a search in PBEsol, and corrected for its size", "program": "VASP 6.6.1, with our DFT code for the band gap and the permittivities, and pydefect 0.10.1 for the correction", "known_error": "Twenty donors' levels were 0.13 eV from measured ones on average, but the eight deeper than 0.1 eV were 0.3 off and the worst 1.2."}, "notes": ["Charges from +1 to −1 were calculated, in a supercell of 48 atoms whose images lie 10.9 Å apart. There, at one mean-value k-point, away from Γ, VASP relaxed twelve defect structures with PBEsol, and then, with r²SCAN+rVV10, the best at each charge that the defect held. A relaxation stops, often at its first step in the second functional, once it is predicted to gain under 4 meV more in the first or 8 meV in the second, and that gain is counted. One that runs out of steps may have up to 50 meV left. The size correction (after Kumagai and Oba) uses a static permittivity of 9.6 to 10.1 by axis. Of two sites it is on the one that is lowest at a charge of +1, by 0.18 eV in PBEsol. Its other charges were started only there, and on another site its levels may differ.", "Only the nearest neighbours are listed, so longer bonds may be left out.", "The remaining notes are on the crystal's structure and ground state.", "r²SCAN+rVV10 puts Cu's and Ag's filled d levels too high, so such a compound's gap is typically 0.6 to 1.1 eV too narrow, and can close."], "structure": {"cell": {"a": 12.879, "b": 5.823, "c": 5.836, "beta": 116.21}, "sites": [["Cu", "4c", 0.1137, 0, 0.8369], ["Al", "4c", 0.1178, 0.4522, 0.387], ["Te", "2a", 0, 0.7277, 0], ["Te", "4c", 0.2496, 0.7212, 0.7611], ["S", "2b", 0, 0.229, 0.5]], "relaxed_in": "r²SCAN+rVV10", "starting_structure": "a calculated one from the Open Quantum Materials Database"}, "values": {"host_band_gap_eV": 2.06, "stable_charges": [1, -1], "transition_levels": [{"charges": "+1/-1", "above_valence_band_eV": 1.19, "below_conduction_band_eV": 0.87}]}, "ground_state": {"method": "r²SCAN+rVV10", "program": "our DFT code", "energy_above_hull_meV_per_atom": 33, "magnetic_order": "none"}, "notes_on_the_results": {"notes": ["VASP then ran HSE06 on four of the defect's structures and on the perfect cell, with the atoms held. Those are the states that were stable in r²SCAN or might become so, and the hybrid hasn't tested any other charge. The valence-band top is the perfect cell's highest level, moved by r²SCAN's step from its k-point to the true top, and the gap of 2.1 eV is HSE06's by our DFT code. These values leave out spin–orbit coupling, which narrows the ground state's gap by 0.07 eV.", "As the Fermi level rises through the gap, the defect's charge goes from +1 to −1. (+1/−1) lies 1.19 eV above the valence-band top and 0.87 eV below the conduction-band bottom. It takes more than one electron at once (negative U), and there the charge 0 lies 0.31 eV higher.", "Counting from the valence-band top, the study from r²SCAN+rVV10's energies, in the same gap, has (+1/−1) at 1.21 eV.", "At a charge of +1, it has 2 Al at 1.88 Å, where Te had 2 Cu at 2.61 Å and 2 Al at 2.64 Å (of which 2 Cu are now 4.07 Å away), and lies 1.2 Å off the site. At a charge of −1, it has 2 Al at 1.69 to 2.82 Å, where Te had 2 Cu at 2.61 Å and 2 Al at 2.64 Å (of which 2 Cu are now 3.28 to 3.41 Å away), and lies 1.1 Å off the site, and one Cu atom has moved 1.3 Å off its site."]}, "run_times": {"this_property": ["Our DFT code, r²SCAN single point, 2 runs (8 atoms): 8 s (48 k-points) and 55 s (200 k-points) on 4 vCPUs.", "Our DFT code, r²SCAN single point with band energies, 3 runs (8 atoms): from 7 s (48 k-points, bands at 20 k-points) to 31 s (48 k-points, bands at 106 k-points) on 4 vCPUs, summing to 51 s.", "Our DFT code, HSE06 single point with band energies (8 atoms, 75 k-points, bands at 3 k-points): 91 s on 16 vCPUs (AMD EPYC).", "Our DFT code, r²SCAN DFPT Γ-point phonons, permittivity and Born charges with their ground state (8 atoms, 128 k-points, further k-points of its own for the field's response): 1.9 min on 16 vCPUs (AMD EPYC).", "pydefect, finite-size charge corrections, 16 runs: 2 to 4 s each on 4 vCPUs (AMD EPYC), summing to 35 s.", "Its runs, timed or not, include those on the perfect crystal, and the semilocal search for the defect's structures."]}}